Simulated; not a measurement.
{"formula": "Ga4BiAs3", "space_group": "Amm2", "property": "lattice thermal conductivity", "of": {"temperature_K": 300}, "method": {"name": "the phonons' Boltzmann equation with three-phonon, four-phonon and isotope scattering but none by electrons, and wave-like tunnelling between branches, on forces from r²SCAN+rVV10", "program": "The DFT code, phono3py 4.13 and FourPhonon 1.3, with our own scripts for the force constants", "known_error": "In our test of r²SCAN near 300 K on 44 crystals that are bonded in three dimensions, it lay typically 13% above single crystals' measured values and 50% above polycrystals', and one in ten was off by a factor of 2. None of those was a metal or a magnet, or held hydrogen."}, "notes": ["Bi and As are ordered here on sites with like surroundings, over which a real sample may mix them at random. The conductivity is the ordered model's. Scattering by disorder is left out, so the disordered alloy's may be several times lower, above all where it mixes unlike masses.", "The conductivity is a mean over directions, for the perfect lattice as it is at 0 K, whether or not that survives to this temperature.", "The force constants were fitted to the forces in 178 randomly displaced supercells, without the long-range forces of Born charges, which need a gap.", "The strongest bonds set the cubic forces' share, which says little of a loosely held atom.", "The carriers' medians are weighted by the heat that each mode carries, and that of the free path needn't be the product of the other two. These medians follow whichever modes still carry the heat, so more scattering can raise them.", "Branches are counted from the lowest at each wavevector.", "The phonons' mesh has 1,530 wavevectors, and a listed mode's share of the heat is that of all its equivalent wavevectors together. The modes nearest Γ also stand for the longer waves that the mesh misses, so their shares, and those of the lowest frequencies, depend on the mesh.", "Tunnelling between branches is in the conductivity, and is left out of the shares of the heat and of the medians. Tunnelling isn't calculated again for any figure in grains, with one isotope or without four-phonon scattering.", "The grains' walls are taken to scatter every phonon.", "The heat capacity and the diffusivity too are the vibrations' alone.", "The supercells' electrons are smeared by 0.2 eV, which weakens any anomaly that comes from the Fermi surface.", "Wavevectors q are in the reciprocal axes of the conventional cell.", "The vibrations are calculated without spin–orbit coupling, which can shift them with such heavy atoms."], "caution": "The crystal's structure or ground state is in some doubt; see the notes after the results.", "structure": {"cell": {"a": 4.104, "b": 8.231, "c": 11.665}, "sites": [["Ga", "2a", 0, 0, 0], ["Ga", "2a", 0, 0, 0.4841], ["Ga", "4e", 0.5, 0.2371, 0.2298], ["Bi", "2b", 0.5, 0, 0.8603], ["As", "2b", 0.5, 0, 0.3599], ["As", "4d", 0, 0.2495, 0.6109]], "relaxed_in": "r²SCAN+rVV10", "starting_structure": "a calculated one from the Alexandria database"}, "values": {"conductivity_W_per_m_K": 14, "conductivity_by_axis_W_per_m_K": {"a": 17, "b": 12, "c": 12}, "isotopically_pure_conductivity_W_per_m_K": 14, "conductivity_in_100_nm_grains_W_per_m_K": 7.3, "lattice_thermal_diffusivity_mm2_per_s": 8.8, "isochoric_heat_capacity_MJ_per_m3_K": 1.58, "heat_carriers": {"median_free_path_nm": 70, "median_speed_km_per_s": 2.0, "median_lifetime_ps": 43, "percent_of_heat_capacity_that_carries_half_the_heat": 3.2}, "frequency_below_which_heat_is_carried_cm-1": {"50%": 49, "90%": 107}, "percent_of_heat_by_frequency_cm-1": {"0 to 20": 13, "20 to 40": 25, "40 to 60": 23, "60 to 80": 16, "80 to 100": 10, "100 to 120": 5, "120 to 140": 3, "over 140": 5}, "percent_of_heat_by_branch": {"1": 19, "2": 22, "3": 16, "4": 8, "5": 4, "6": 4, "7 to 24": 26}, "modes_that_carry_the_most_heat": [{"branch": 3, "at": "q = (0, 0, 1/5)", "equivalent_wavevectors": 2, "frequency_cm-1": 23, "speed_km_per_s": 4.0, "lifetime_ps": 250, "percent_of_heat": 1.8}, {"branch": 3, "at": "q = (0, 1/9, 1/5)", "equivalent_wavevectors": 4, "frequency_cm-1": 33, "speed_km_per_s": 4.3, "lifetime_ps": 110, "percent_of_heat": 1.5}, {"branch": 1, "at": "q = (1/17, 0, 0)", "equivalent_wavevectors": 2, "frequency_cm-1": 10, "speed_km_per_s": 2.0, "lifetime_ps": 950, "percent_of_heat": 1.4}, {"branch": 3, "at": "q = (0, 1/9, 0)", "equivalent_wavevectors": 2, "frequency_cm-1": 20, "speed_km_per_s": 4.4, "lifetime_ps": 220, "percent_of_heat": 1.4}, {"branch": 1, "at": "q = (1/17, 1/9, 1/5)", "equivalent_wavevectors": 8, "frequency_cm-1": 17, "speed_km_per_s": 2.0, "lifetime_ps": 300, "percent_of_heat": 1.4}, {"branch": 3, "at": "q = (1/17, 0, 0)", "equivalent_wavevectors": 2, "frequency_cm-1": 21, "speed_km_per_s": 4.2, "lifetime_ps": 210, "percent_of_heat": 1.4}, {"branch": 2, "at": "q = (0, 1/9, 0)", "equivalent_wavevectors": 2, "frequency_cm-1": 13, "speed_km_per_s": 2.8, "lifetime_ps": 480, "percent_of_heat": 1.2}, {"branch": 3, "at": "q = (1/17, 1/9, 0)", "equivalent_wavevectors": 4, "frequency_cm-1": 27, "speed_km_per_s": 3.8, "lifetime_ps": 130, "percent_of_heat": 1.2}], "heat_capacity_weighted_anharmonic_linewidth_percent_of_frequency": 0.65, "cubic_forces_at_classical_thermal_displacements_percent_of_harmonic": 17, "four_phonon_percent_of_heat_carrying_phonons_scattering": 13, "tunnelling_percent_of_conductivity": 1}, "ground_state": {"method": "r²SCAN+rVV10", "program": "dft", "energy_above_hull_meV_per_atom": 61, "magnetic_order": "none"}, "notes_on_the_results": {"notes": ["In r²SCAN+rVV10 the crystal has no gap, or one of under 0.1 eV. Heat that electrons carry, which is most of a good metal's, is left out, and so is their scattering of phonons. In our test, InAs, InSb and black phosphorus, whose calculated gaps are under 0.1 eV, came within 13% of their measured conductivities. Cu, TiC and θ-TaN came within 15% of the lattice's part in published calculations that have that scattering, but W was 4 times as high. Al was about 2 to 3.5 times as high as published even without it. TiN, HfN, TaC and NbC, which were checked for their high values, were 4 to 9 times as high as published lattice parts.", "The conductivity would be 17% higher without four-phonon scattering, and 3% lower in the relaxation-time approximation.", "Our own correction for the longest sound waves, which phono3py's mesh samples poorly, gives 8% of the conductivity.", "A separate calculation of its harmonic spectrum, by frozen waves, found no imaginary mode at its own wavevectors.", "The remaining notes are on the crystal's structure and ground state.", "The ground state's bands, in r²SCAN+rVV10, touch or overlap only slightly, and that functional can close a real gap."]}, "run_times": {"this_property": ["Drawing of randomly displaced supercells: 1 s on 4 vCPUs (AMD EPYC).", "r²SCAN+rVV10 single point, 182 runs: from 11 s (24 atoms, 3×3×3 k-mesh) to 76 s (40 atoms, 24 k-points) on 16 vCPUs, summing to 76 min.", "phono3py and FourPhonon, phonon Boltzmann transport with three-phonon scattering and randomly sampled four-phonon processes, after a fit of force constants to given forces (8 atoms, 1,530 three-phonon q-points): 3.7 min on 16 vCPUs (Intel Xeon).", "Together these used 21 vCPU-hours."]}}